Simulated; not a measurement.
{"formula": "Rb2LiPa2Se6", "space_group": "C2/m", "property": "magnetic ordering temperature, exchange couplings and magnons", "method": {"name": "r²SCAN+rVV10 fit to collinear orders' energies, with a classical Monte Carlo", "program": "The DFT code and UppASD 6.0.2", "known_error": "Our tests had too few crystals with such spins to give its error."}, "notes": ["These values belong to the calculated collinear order, which may well not be the real one, and another order would have others.", "The Curie–Weiss temperature is much rougher than an ordering temperature, and can have the wrong sign where couplings compete.", "With the same couplings, quantum spins S would have mean-field and Curie–Weiss temperatures (S + 1)/S times as large as these classical ones.", "The remaining notes are on the crystal's structure and ground state.", "Few compounds of Pa have been made, so a missing competing phase is likelier than usual.", "A partly filled 5f shell has several states in r²SCAN, and a calculation can end in one that is up to 0.1 eV per atom above the lowest, with another gap and another ranking of the magnetic orders.", "r²SCAN puts the filled 5f levels of protactinium too high and the empty ones too low, so the real gap may be much wider than r²SCAN's.", "The ground state's two gaps alone don't show whether spin–orbit coupling has inverted the bands.", "With spin–orbit coupling a gap in r²SCAN+rVV10 is usually too narrow, unless the bands are inverted, so it needn't be nearer the real one than the gap without.", "r²SCAN+rVV10 can choose the wrong magnetic order, or give one to a crystal that really has none."], "caution": "Some of these results are doubtful; see the notes after them.", "structure": {"cell": {"a": 7.21, "b": 12.349, "c": 8.309, "beta": 105.26}, "sites": [["Rb", "4g", 0, 0.1616, 0], ["Li", "2c", 0, 0, 0.5], ["Pa", "4h", 0, 0.337, 0.5], ["Se", "4i", 0.2839, 0, 0.3021], ["Se", "8j", 0.2325, 0.1733, 0.6911]], "relaxed_in": "r²SCAN+rVV10", "starting_structure": "a calculated one from the Alexandria database"}, "values": {"curie_temperature_K": null}, "ground_state": {"method": "r²SCAN+rVV10", "program": "dft", "energy_above_hull_meV_per_atom": 29, "magnetic_order": "ferromagnetic", "kind_of_order_is_decided_in_this_method": false}, "notes_on_the_results": {"notes": ["Those differ slightly, which adds to the error of any difference between the runs, and can by itself fail a check.", "The fit is too poor for any of the figures below to be given as a value. Such a misfit comes from couplings of more than two spins, from orbitals that are filled differently in different orders, or from longer couplings than could be fitted.", "The couplings are from the energies of collinear orders, with the relaxed crystal held. 14 runs were made, in cells of up to 22 atoms, of which 1 is left out, for moments that changed their sizes or directions. The k-meshes have 30 to 63 points.", "They are fitted to E = −Σ J e·e over pairs of unit vectors, so a positive J favours parallel spins. There are 5 couplings, out to 8.3 Å, which take in those of longer bonds. Of the couplings, 4 are too small to tell from none, and taken as none. The fit misses the energies by 8.1 meV per spin, where those energies span 47 meV per spin. The spins are Pa 0.5 μB, by the orders' net moments. Spin–orbit coupling is left out, and the functional describes the f moments of Pa badly, so what follows may be far from the truth.", "The chief couplings in meV, each with the first atom's number of such neighbours: Pa–Pa +25.9 (1 at 4.03 Å).", "All of one atom's couplings add up to: Pa +25.9 meV.", "In the model this order is stable against every small turn, so no spiral, canting or other order lies lower.", "In a classical Monte Carlo (UppASD) it is disordered even at a twenty-fifth of the 100 K of mean field, so no ordering temperature or magnons are given. Its couplings of over a twentieth of the strongest join the spins only into small groups. The Curie–Weiss temperature is +100 K for these classical spins.", "The remaining notes are on the crystal's structure and ground state.", "The ground state's moments on protactinium are the spins alone, without the orbital moments that spin–orbit coupling brings. The real moments on protactinium, and their order, may be quite different, or they may vanish.", "The magnetic order is undecided, since the lowest states are too close to rank with confidence."]}, "run_times": {"this_property": ["r²SCAN+rVV10 single point, 13 runs (spin-polarised): from 11 s (11 atoms, 63 k-points) to 41 s (22 atoms, 30 k-points) on 16 vCPUs, summing to 6.1 min.", "r²SCAN+rVV10 single point (11 atoms, 63 k-points, spin-polarised): 95 s on 16 vCPUs (Intel Xeon).", "UppASD, classical Heisenberg Monte Carlo temperature scan with the model's ground state and spin waves (2 spins and 1 coupling per cell, supercells of some thousands of spins): 7 s on 16 vCPUs (AMD EPYC).", "Together these used 2.1 vCPU-hours."]}}